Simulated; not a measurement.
{"formula": "PbC2O4", "space_group": "P-1", "property": "electronic permittivity and Born charges", "method": {"name": "HSE06 perturbation theory, with the ions held, on the structure from r²SCAN+rVV10", "program": "dft", "known_error": "In our tests of HSE06 on 19 crystals without moments, the electronic permittivity was typically 2% from the measured one, and at worst 35% too low."}, "notes": ["The indices and the reflectance, at normal incidence, hold well below the gap and above the vibrations, and the polarisability is by Clausius and Mossotti's relation. A single permittivity is a mean over directions, and the single index and the reflectance follow from the mean electronic permittivity. The principal indices are listed lowest first, and the birefringence is their spread.", "Tensors have x along a and y in the plane of a and b, and a Born tensor is that of the atom at its site's listed position, with a row for each direction of the field. An element's sites are numbered in the structure's order.", "The structure's stability wasn't tested in HSE06.", "The values leave out spin–orbit coupling.", "The remaining notes are on the crystal's structure and ground state.", "The gap in r²SCAN+rVV10 is typically 20 to 30% too narrow, by our tests."], "values": {"electronic_permittivity": 3.39, "refractive_index": 1.84, "principal_refractive_indices": [1.736, 1.846, 1.94], "birefringence": 0.204, "reflectance_below_the_gap": 0.088, "electronic_polarisability_Å3_per_formula_unit": 9.49, "electronic_permittivity_tensor": [[3.39, 0, -0.08], [0, 3.75, 0.09], [-0.08, 0.09, 3.04]], "born_charges_e": [{"site": "Pb", "mean": 3.33, "tensor": [[3.23, -0.17, 0.05], [-0.26, 3.53, 0.19], [-0.12, 0.14, 3.23]]}, {"site": "C1", "mean": 1.7, "tensor": [[0.97, -0.29, 0.11], [-0.01, 3.34, 0.84], [0.14, 0.82, 0.77]]}, {"site": "C2", "mean": 1.67, "tensor": [[2.31, 0.74, -0.86], [0.78, 1.65, -0.52], [-0.59, -0.39, 1.05]]}, {"site": "O1", "mean": -1.57, "tensor": [[-1.14, 0.15, 0.01], [-0.44, -2.38, -0.84], [-0.25, -0.66, -1.18]]}, {"site": "O2", "mean": -1.68, "tensor": [[-2.33, -0.14, 0.44], [-0.63, -1.37, 0.46], [0.56, 0.4, -1.33]]}, {"site": "O3", "mean": -1.81, "tensor": [[-1.24, 0.54, -0.4], [0.92, -2.86, -0.25], [-0.34, -0.63, -1.32]]}, {"site": "O4", "mean": -1.65, "tensor": [[-1.8, -0.82, 0.65], [-0.37, -1.92, 0.11], [0.6, 0.32, -1.23]]}]}, "structure": {"cell": {"a": 5.426, "b": 5.559, "c": 6.874, "alpha": 70.61, "beta": 88.91, "gamma": 67.35}, "sites": [["Pb", "2i", 0.2301, 0.0882, 0.2426], ["C", "2i", 0.148, 0.4511, 0.5476], ["C", "2i", 0.375, 0.6238, 0.0041], ["O", "2i", 0.1975, 0.5886, 0.6403], ["O", "2i", 0.1831, 0.575, 0.0881], ["O", "2i", 0.3188, 0.2361, 0.5219], ["O", "2i", 0.3746, 0.8621, 0.925]], "relaxed_in": "r²SCAN+rVV10", "starting_structure": "a calculated one from the Materials Project"}, "ground_state": {"method": "r²SCAN+rVV10", "program": "dft", "energy_above_hull_meV_per_atom": 70, "magnetic_order": "none"}, "run_times": {"this_property": ["HSE06 single point (14 atoms, 18 k-points): 14 s on 16 vCPUs (Intel Xeon).", "HSE06 DFPT permittivity and Born charges with their ground state (14 atoms, 18 k-points, further k-points of its own for the field's response): 3.0 min on 16 vCPUs (Intel Xeon).", "Together these used 53 vCPU-minutes."]}}